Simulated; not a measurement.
{"series": "HN(CH3)2* → N(CH3)2* + H* on tetragonal MoSi₂(112)", "what_changes": "the layer that covers the face", "about": "These values are gathered from the members' own records, and the series may have further members that aren't given here. A pair of members is compared in the methods that have both. The methods disagree on it if two put it in opposite orders, each by more than any stated margin, and it's otherwise too close to tell if one is within that margin. Signs are counted likewise. A percentage is null where the mean size is within the margin. Agreement between methods doesn't show that they're right.", "quantities": [{"quantity": "the top above the free molecule, in eV", "methods_and_checks": ["Plane-wave PAW DFT. rev-vdW-DF2 made the structures and vibrations, from starts that learned potentials proposed, and r²SCAN+rVV10, optB88-vdW and RPBE are single points on those structures. optB88-vdW is close kin to rev-vdW-DF2, so their agreement shows little. RPBE has no dispersion, so it binds large fragments too weakly, to the slab and to each other. A star marks what is adsorbed. Energies are electronic, with no zero-point energy unless they say so. PET-MAD ran with D3 dispersion. A covered cell keeps its whole layer, and no barrier to getting through that is counted. Against 15 barriers of small molecules on Ru, Rh, Ir and NiAl, derived from measurements (three are those of functionals that match molecular beams, one of them RPBE), the mean absolute error was 0.41 eV (46% of the mean size) in rev-vdW-DF2, 0.50 (55%) in r²SCAN+rVV10, 0.35 (39%) in optB88-vdW and 0.16 (18%) in RPBE. On average rev-vdW-DF2 put the 7 from the gas 0.56 eV (77%) too low, the 5 splittings on the surface 0.29 eV (31%) too low and the 3 recombinations 0.28 eV (22%) too high. In rev-vdW-DF2, 29 differences between them of over 0.2 eV (0.87 on average) were 58% off, and 86% had the right sign. So rev-vdW-DF2 missed our pass mark (0.2 eV and 25%, with differences under 50% off and 85% right in sign). RPBE met it. Trends between faces are barely tested. No measured case had a halogen, a precursor or a large ligand, or was on Mo or a silicide. That check is of clean faces. Among spectators only two values were checked, water's binding among O on Ru and CO's barrier to burning among O on Rh (with 0.44 of a layer, against the measured 0.5), and the mean absolute error was 0.18 eV (20% of the mean size) in rev-vdW-DF2, 0.33 (37%) in r²SCAN+rVV10, 0.18 (21%) in optB88-vdW and 0.27 (30%) in RPBE. These are too few for a pass."], "members": [{"member": "none", "rev-vdW-DF2": -0.43, "r²SCAN+rVV10": -0.48, "optB88-vdW": -0.43, "RPBE": 0.36}, {"member": "N(CH3)2*, 3 in the cell, or 2.4 a nm²", "note": "Its own record lists doubts.", "rev-vdW-DF2": -0.23, "r²SCAN+rVV10": -0.27, "optB88-vdW": -0.27, "RPBE": 0.87}, {"member": "Si*, 18 in the cell, or 14.5 a nm²", "note": "Its own record lists doubts.", "rev-vdW-DF2": -0.62, "r²SCAN+rVV10": -0.78, "optB88-vdW": -0.69, "RPBE": 0.18}], "agreement": {"margin": 0.05, "all methods but RPBE": {"on_each_member's_sign": {"agree": 3, "disagree": 0}, "on_each_pair's_order": {"agree": 3, "disagree": 0}}, "all methods": {"on_each_member's_sign": {"agree": 0, "disagree": 3}, "on_each_pair's_order": {"agree": 3, "disagree": 0}}, "r²SCAN+rVV10 against rev-vdW-DF2": {"on_each_member's_sign": {"agree": 3, "disagree": 0}, "on_each_pair's_order": {"agree": 3, "disagree": 0}, "mean_difference": -0.0833, "mean_absolute_difference_as_percent_of_the_mean_size": 19.5, "mean_absolute_difference_in_changes_between_members_as_percent_of_their_mean_size": 30.8}, "optB88-vdW against rev-vdW-DF2": {"on_each_member's_sign": {"agree": 3, "disagree": 0}, "on_each_pair's_order": {"agree": 3, "disagree": 0}, "mean_difference": -0.0367, "mean_absolute_difference_as_percent_of_the_mean_size": 8.6, "mean_absolute_difference_in_changes_between_members_as_percent_of_their_mean_size": 17.9}, "RPBE against rev-vdW-DF2": {"on_each_member's_sign": {"agree": 0, "disagree": 3}, "on_each_pair's_order": {"agree": 3, "disagree": 0}, "mean_difference": 0.897, "mean_absolute_difference_as_percent_of_the_mean_size": 210.2, "mean_absolute_difference_in_changes_between_members_as_percent_of_their_mean_size": 79.5}}}]}